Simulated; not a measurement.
{"formula": "V3AsTe3", "space_group": "P6_3/m", "property": "effective masses", "method": {"name": "r²SCAN without spin–orbit coupling or phonons, as the bare bands' conductivity masses, averaged over each edge's carriers at 300 K", "program": "The DFT code and BoltzTraP2 26.3.1", "known_error": "We have no test on magnets, whose masses depend strongly on the functional."}, "notes": ["A carrier's mass is the harmonic mean over directions.", "The distance to the next band is the least at one k-point, among the states within 0.1 eV of the edge.", "Spin–orbit coupling on its heavy atoms can change the masses markedly.", "Spin–orbit coupling splits a degenerate valence top, and can make the holes' density-of-states mass lighter.", "The moments are held in their order, which a real crystal may have lost at 300 K. Another order, even of nearly the same energy, can halve or double a heavy mass.", "The remaining notes are on the crystal's structure and ground state.", "r²SCAN can choose the wrong magnetic order, or give one to a crystal that really has none."], "caution": "Some of these results are doubtful; see the notes after them.", "structure": {"cell": {"a": 10.205, "c": 3.775}, "sites": [["V", "6h", 0.5073, 0.1584, 0.25], ["As", "2c", "1/3", "2/3", 0.25], ["Te", "6h", 0.3436, 0.3097, 0.25]], "relaxed_in": "r²SCAN", "starting_structure": "a calculated one, made by putting other elements into a structure from the Materials Project or the Crystallography Open Database and relaxing it with the learned potential PET-OMat"}, "values": {"electron_mass_mₑ": 2.3, "electron_masses_by_direction_mₑ": {"in the ab plane": 11, "along c": 0.88}, "electron_density_of_states_mass_mₑ": 7.5, "effective_density_of_conduction_states_at_300_K_per_cm3": 5.1e+20, "conduction_bottom_at": "K", "distance_to_the_next_conduction_band_of_its_spin_eV": 0.0, "hole_mass_mₑ": 1.2, "hole_masses_by_direction_mₑ": {"in the ab plane": 1.1, "along c": 1.6}, "hole_density_of_states_mass_mₑ": 3.5, "effective_density_of_valence_states_at_300_K_per_cm3": 1.7e+20, "valence_top_at": "Γ", "distance_to_the_next_valence_band_of_its_spin_eV": 0.0}, "ground_state": {"method": "r²SCAN", "program": "dft", "energy_above_hull_meV_per_atom": 38, "magnetic_order": "antiferromagnetic"}, "notes_on_the_results": {"notes": ["Two bands of one spin meet at the valence top.", "The real crystal may be a metal, without these band edges.", "The remaining notes are on the crystal's structure and ground state.", "Without a U, the gap in r²SCAN of a compound with moments on an open d shell can be several times too narrow."]}, "run_times": {"this_property": ["r²SCAN single point with band energies, 7 runs (14 atoms, 350 k-points, spin-polarised): from 29 s (bands at 1 k-point) to 2.1 min (bands at 320 k-points) on 16 vCPUs (AMD EPYC), summing to 9.1 min.", "BoltzTraP2, band interpolation and Boltzmann transport (14 atoms, 18 bands, 414 irreducible k-points): 25 s on 4 vCPUs (AMD EPYC).", "Together these used 2.4 vCPU-hours."]}}